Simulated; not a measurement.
{"formula": "Zn2SnSiP4", "space_group": "I-4", "property": "self-trapping of a carrier as a small polaron", "of": {"carrier": "hole"}, "method": {"name": "r²SCAN supercell at one k-point, searched from several distortions in PBEsol, with the carrier's self-interaction avoided by taking its energy from an orbital of the distorted, neutral cell and its forces from a run with a twentieth of it", "program": "VASP 6.6.1, with our DFT code for the permittivities", "known_error": "In 34 cases in oxides and halides, of which only three were free holes, it agreed with measurement on whether a carrier traps itself."}, "notes": ["Only a few of the crystal's bonds and sites were distorted, so a trap elsewhere isn't ruled out.", "The values leave out spin–orbit coupling.", "The remaining notes are on the crystal's structure and ground state.", "The gap in r²SCAN is typically 20 to 30% too narrow, by our tests."], "caution": "Some of these results are doubtful; see the notes after them.", "structure": {"cell": {"a": 5.512, "c": 10.9}, "sites": [["Zn", "2a", 0, 0, 0], ["Zn", "2c", 0, 0.5, 0.25], ["Sn", "2b", 0, 0, 0.5], ["Si", "2d", 0, 0.5, 0.75], ["P", "8g", 0.2284, 0.2482, 0.8667]], "relaxed_in": "r²SCAN", "starting_structure": "a calculated one from the Open Quantum Materials Database"}, "values": {"trapping_energy_eV": 0.0}, "ground_state": {"method": "r²SCAN", "program": "our DFT code", "energy_above_hull_meV_per_atom": 9, "magnetic_order": "none"}, "notes_on_the_results": {"notes": ["The supercell has 48 atoms, and its images lie 10.3 Å apart. In that cell, at one mean-value k-point, away from Γ, VASP relaxed one starting distortion with PBEsol, in which it never bound the hole, and then that one with r²SCAN. In r²SCAN, at that k-point, the undistorted cell's highest filled orbital is 70% on P, 20% on Zn and 8% on Sn, counting only what lies within spheres about the atoms.", "No self-trapped hole was found. From the likeliest starting structure it spread too far to count as localised in both functionals, even when the forces that it exerts on the atoms were artificially increased. So the trapping energy is given as 0. A large polaron, wider than the cell, isn't ruled out.", "A starting distortion around a single atom was calculated for P, and for no other element. The valence-band top is mixed with Zn's 3d levels, which r²SCAN puts too high. That favours a free hole, so a hole that would trap itself may have been missed."]}, "run_times": {"this_property": ["Our DFT code, r²SCAN single point (8 atoms, 4×4×4 k-mesh): 6 s on 4 vCPUs (Intel Xeon 6975P-C).", "Our DFT code, r²SCAN DFPT Γ-point phonons, permittivity and Born charges with their ground state (8 atoms, 5×5×5 k-mesh, further k-points of its own for the field's response): 18 s on 16 vCPUs (AMD EPYC)."]}}